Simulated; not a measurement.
{"material": "amorphous Sn₆₈Zn₂₃Hf₉ oxide", "nominal_atomic_percent": {"Hf": 3.25, "O": 63.9, "Sn": 24.55, "Zn": 8.3}, "how_its_cells_were_made": "The learned potential PET-MAD-S 1.6 cooled 6 melts of about 100 atoms (starting temperature 3300 to 3800 K) at 73 to 250 K/ps, with its pressure corrected to DFT's, to 45% of their starting temperature, and then to 300 K in a few ps. VASP, in r²SCAN+rVV10 without spin, then relaxed each glass's atoms and volume at 0 K. Springs kept the hot anions from pairing. So fast a quench leaves more disorder than a real glass has, and the composition may really crystallise or unmix.", "cell": "Number 4 of 6. One cell's values scatter about the glass's.", "atoms_in_the_cell": {"Hf": 3, "O": 65, "Sn": 25, "Zn": 9}, "structure": {"method": "A learned potential's quench, last relaxed in r²SCAN+rVV10 by our DFT code.", "cubic_cell_side_angstrom": 10.89, "positions_angstrom": {"Hf": [[9.2, 2.59, 8.04], [0.74, 2.89, 5.2], [3.31, 5.42, 9.3]], "O": [[6.94, 0.65, 2.26], [6.62, 10.45, 4.96], [8.53, 5.32, 0.67], [1.67, 9.44, 9.08], [1.81, 3.03, 3.27], [6.87, 7.66, 0.19], [10.25, 2.51, 3.74], [10.23, 7.32, 3.56], [6.13, 7.86, 4.17], [2.36, 1.49, 8.67], [3.8, 1.11, 2.41], [1.01, 8.94, 1.62], [3.22, 6.91, 4.81], [5.32, 1.62, 7.51], [0.57, 7.23, 6.39], [1.22, 8.88, 4.3], [0.83, 0.35, 2.86], [3.75, 9.63, 3.53], [4.55, 3.95, 8.61], [5.49, 9.56, 1.49], [7.56, 2.5, 4.69], [6.43, 5.88, 2.46], [8.36, 1.08, 6.88], [2.52, 7.31, 10.69], [7.19, 9.71, 7.72], [9.52, 1.48, 1.27], [10.54, 3.89, 1.22], [9.26, 5.84, 7.39], [0.34, 6.51, 9.07], [3.11, 9.98, 0.38], [8.79, 7.99, 8.93], [6.55, 3.71, 10.86], [2.48, 4.49, 10.87], [4.57, 8.96, 6.42], [5.08, 1.44, 4.59], [10.12, 9.62, 10.51], [3.03, 6.81, 7.92], [8.75, 5.39, 3.55], [10.49, 3.52, 6.86], [4.83, 4.25, 3.62], [2.77, 2.7, 5.64], [7.79, 3.17, 2.22], [6.29, 7.16, 7.4], [0.98, 4.94, 5.32], [7.31, 3.49, 7.61], [4.79, 6.25, 10.5], [1.57, 1.71, 0.36], [3.86, 7.03, 2.03], [7.35, 5.79, 9.27], [4.8, 8.84, 9.42], [1.2, 5.84, 2.68], [8.59, 8.79, 2.45], [9.63, 3.95, 9.56], [2.43, 10.09, 6.78], [10.26, 7.04, 0.5], [9.34, 10.71, 4.03], [5.06, 1.31, 10.35], [10.21, 9.81, 7.36], [1.84, 4.26, 8.25], [7.5, 10.01, 10.24], [7.91, 1.88, 9.68], [8.36, 8.08, 5.58], [6.67, 5.39, 5.3], [0.47, 1.12, 6.14], [10.31, 1.05, 8.83]], "Sn": [[4.76, 6.42, 3.68], [10.18, 5.69, 2.05], [3.31, 8.73, 8.0], [6.0, 2.64, 9.2], [8.63, 3.16, 0.34], [8.56, 1.48, 3.11], [6.49, 8.74, 6.06], [1.06, 0.15, 7.84], [1.21, 6.81, 4.5], [3.66, 2.6, 3.82], [6.53, 5.67, 0.36], [9.36, 6.07, 9.66], [0.5, 2.19, 1.95], [8.09, 7.32, 3.75], [5.41, 10.72, 3.23], [6.75, 8.25, 9.12], [6.54, 1.32, 6.01], [7.01, 4.22, 3.69], [10.55, 9.37, 3.09], [2.46, 10.37, 2.19], [0.78, 8.32, 10.53], [4.32, 8.25, 0.46], [8.99, 10.31, 8.93], [7.29, 5.44, 7.21], [0.51, 5.42, 7.28]], "Zn": [[9.74, 7.9, 6.99], [3.2, 0.89, 10.41], [3.47, 2.6, 7.43], [6.26, 0.17, 0.4], [2.99, 9.14, 5.19], [9.72, 0.08, 5.84], [1.51, 3.08, 9.87], [8.53, 8.8, 0.58], [2.47, 5.85, 1.28]]}}, "density": {"method": "The volume that VASP's r²SCAN+rVV10 gave after the learned potential's quench.", "known_error": "It was 4% from the measured density (root mean square) in 45 oxide glasses and dense films.", "g_per_cm3": 6.6}, "thermal_conductivity": {"method": "Calculated by the harmonic theory of Allen and Feldman, in r²SCAN+rVV10 without spin, by our plane-wave PAW DFT code. That relaxed the cell's atoms again at its volume, to 0.003 eV/Å, and found its force constants by perturbation theory, at 500 eV and Γ. They were interpolated to 4×4×4 wavevectors, with the long-ranged forces of the Born charges. A mode's diffusivity sums its couplings to the others by the heat flux, and we gave that sum's delta function a Gaussian's standard deviation of 1.1 meV, which is four spacings of the lower half of the modes. The modes have Bose–Einstein statistics, and the structure is frozen at every temperature. Anharmonicity, the long free paths of sound waves, any electrons' heat and a film's interfaces are left out.", "known_error": "It usually reads low, and it failed its check on films. For about 55 bulk oxide glasses at room temperature, it gave a median 0.8 of the measured value, and 0.65 to 1.1 for eight in ten. About a quarter of those were measured as diffusivities, which we multiplied by our own heat capacities. For 19 oxide and nitride films the median was 0.8 too, but that range was 0.5 to 1.6, and it predicted the changes between one laboratory's films no better than assuming none. In–Zn and In–Ga–Zn oxides read 0.45 to 0.75, and no oxide of Hf or Zr could be checked. Other temperatures are nearly unchecked, and the cold values can be much lower still, as Si₃N₄'s was at 100 K.", "at_300_k_w_per_m_k": 0.802, "along_x_y_and_z_at_300_k_w_per_m_k": [0.813, 0.776, 0.818], "by_temperature_w_per_m_k": {"100 K": 0.421, "150 K": 0.569, "200 K": 0.675, "250 K": 0.749, "300 K": 0.802, "400 K": 0.868, "500 K": 0.903, "600 K": 0.925}}, "dielectric_response": {"method": "Perturbation theory in r²SCAN+rVV10 by our DFT code, on a shifted 2×2×2 mesh, with the ions' part from the harmonic modes at Γ. One soft mode can dominate that part in a cell.", "known_error": "These weren't themselves checked against measurements. In 356 oxide cells both constants were a median 2% above those of a method in VASP, whose static constant erred by about 25% against measured oxides. That one was 1.6 to 1.8 times too high for five of nine films with much La or Zr, and only 0.4 to 0.6 of the four highest measured constants, those of Nb₂O₅, SrTa₂O₆, LaLuO₃ and a bismuth borate.", "electronic_dielectric_constant": 4.21, "static_dielectric_constant": 14.7, "mean_born_charges_e": {"Hf": 4.85, "O": -2.11, "Sn": 4.1, "Zn": 2.21}}, "notes_on_the_results": {"remarks": ["1 of the 6 melts showed Bragg peaks at first, and ended amorphous only when cooled again, faster."]}, "run_times": ["r²SCAN+rVV10 relaxation, perturbation theory with a field and Allen–Feldman sums in our DFT code (102 atoms): 692 s on 16 vCPUs (AMD EPYC)."]}